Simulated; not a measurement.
{"material": "amorphous Ge₅₀Si₁₁Te₃₉", "nominal_atomic_percent": {"Ge": 50.0, "Si": 11.0, "Te": 39.0}, "how_its_cells_were_made": "A learned potential (a NEP) cooled 6 melts of about 100 atoms (starting temperature 1200 K) at 0.7 K/ps, under 0.3 GPa, and another, PET-MAD, annealed them. VASP, in r²SCAN+rVV10 without spin, then relaxed each glass's atoms and volume at 0 K. The melts were cooled under a load, which was chosen to bring six trial glasses near their measured densities. So fast a quench leaves more disorder than a real glass has, and the composition may really crystallise or unmix.", "cell": "Number 3 of 6. One cell's values scatter about the glass's.", "atoms_in_the_cell": {"Ge": 50, "Si": 11, "Te": 39}, "structure": {"method": "A learned potential's quench, last relaxed in r²SCAN+rVV10 by our DFT code.", "cubic_cell_side_angstrom": 14.155, "positions_angstrom": {"Ge": [[7.35, 12.39, 2.26], [13.05, 13.55, 14.02], [7.53, 5.09, 5.96], [2.75, 1.45, 4.64], [0.9, 2.02, 8.36], [9.82, 0.59, 6.48], [3.37, 12.17, 6.97], [0.88, 2.85, 1.35], [9.53, 12.84, 13.77], [11.64, 13.19, 7.55], [9.92, 4.86, 10.87], [13.09, 6.11, 6.4], [9.32, 4.57, 4.29], [2.0, 5.6, 13.19], [4.21, 4.07, 10.06], [7.96, 3.27, 7.69], [10.46, 12.08, 11.52], [10.22, 8.18, 13.01], [8.47, 6.31, 12.3], [5.99, 6.81, 12.69], [8.67, 0.5, 2.51], [6.5, 9.15, 13.66], [2.62, 13.89, 0.08], [2.9, 3.25, 2.76], [10.39, 6.54, 3.05], [5.93, 5.74, 0.77], [6.98, 3.4, 0.61], [13.02, 11.45, 3.59], [1.69, 0.33, 9.95], [0.16, 7.17, 2.94], [2.21, 8.43, 2.11], [4.14, 13.51, 4.99], [9.15, 8.14, 1.48], [11.37, 12.05, 1.23], [1.06, 3.22, 13.06], [12.23, 6.73, 13.74], [1.16, 11.11, 6.98], [12.03, 13.38, 10.05], [0.12, 7.53, 8.0], [4.19, 11.91, 0.57], [13.03, 3.19, 9.04], [2.18, 6.14, 7.76], [13.4, 9.04, 4.32], [2.42, 1.26, 12.15], [2.68, 3.74, 8.11], [3.9, 5.95, 11.6], [13.57, 12.55, 5.98], [12.04, 4.83, 12.18], [5.7, 7.63, 8.07], [11.79, 1.62, 10.46]], "Si": [[9.89, 10.36, 9.89], [12.46, 6.02, 1.88], [0.15, 12.76, 10.5], [4.07, 6.75, 6.44], [11.78, 4.36, 7.36], [0.91, 8.9, 6.09], [4.0, 2.81, 6.32], [5.96, 1.9, 7.23], [5.45, 0.65, 9.17], [6.16, 11.28, 9.51], [3.61, 13.37, 9.05]], "Te": [[4.88, 11.57, 3.22], [4.42, 1.58, 1.25], [13.92, 5.24, 10.41], [4.92, 4.82, 4.93], [0.3, 10.53, 9.36], [3.34, 5.72, 1.34], [12.56, 2.23, 12.92], [9.29, 2.31, 10.68], [11.38, 8.44, 10.41], [6.6, 14.11, 5.71], [4.06, 11.66, 10.87], [7.59, 7.66, 6.04], [0.79, 11.97, 12.85], [9.42, 1.28, 0.1], [5.41, 10.5, 7.2], [0.73, 5.24, 4.7], [10.05, 11.05, 7.45], [0.36, 0.98, 5.92], [6.8, 12.39, 13.84], [6.53, 4.99, 9.25], [9.26, 4.94, 0.23], [12.59, 3.51, 2.02], [4.98, 1.92, 11.45], [7.57, 9.38, 10.39], [7.53, 13.41, 9.6], [11.84, 10.43, 13.19], [7.5, 2.87, 3.22], [9.37, 10.57, 2.74], [6.6, 7.95, 2.19], [1.4, 11.1, 2.78], [3.18, 8.58, 4.85], [10.04, 5.8, 8.42], [0.57, 0.29, 1.84], [10.68, 13.9, 3.99], [0.46, 7.79, 13.21], [3.07, 7.67, 9.87], [11.16, 2.81, 5.47], [3.86, 9.49, 13.65], [11.27, 7.74, 5.35]]}}, "density": {"method": "The volume that VASP's r²SCAN+rVV10 gave after the learned potential's quench.", "known_error": "It was about 4% under the measured density in 32 chalcogenide glasses and films.", "g_per_cm3": 5.22}, "thermal_conductivity": {"method": "Calculated by the harmonic theory of Allen and Feldman, in r²SCAN+rVV10 without spin, by our plane-wave PAW DFT code. That relaxed the cell's atoms again at its volume, to 0.003 eV/Å, and found its force constants by perturbation theory, at 300 eV and Γ. They were interpolated to 4×4×4 wavevectors. The long-ranged forces of the Born charges are left out in this cell, where the filled and empty levels at that k-point, which may be a defect's, lie within 0.5 eV, and the levels there are smeared by 0.05 eV. A mode's diffusivity sums its couplings to the others by the heat flux, and we gave that sum's delta function a Gaussian's standard deviation of 0.4 meV, which is four spacings of the lower half of the modes. The modes have Bose–Einstein statistics, and the structure is frozen at every temperature. Anharmonicity, the long free paths of sound waves, any electrons' heat and a film's interfaces are left out.", "known_error": "It usually reads low, and it failed its check on changes. For about 35 chalcogenide glasses and films at room temperature, it gave a median of about 0.75 of the measured value, and 0.6 to 1.15 for eight in ten. Most bulk selenides read about 0.7, as did Ge₂Sb₂Te₅, the best-measured film, while one laboratory's films and two Te-rich glasses mostly read high. It followed the changes among bulk Ge–Ga–Se glasses, but among like tellurides it did worse than assuming none. Other temperatures are unchecked, and many such glasses soften or crystallise below 600 K.", "at_300_k_w_per_m_k": 0.186, "along_x_y_and_z_at_300_k_w_per_m_k": [0.18, 0.201, 0.176], "by_temperature_w_per_m_k": {"100 K": 0.168, "150 K": 0.178, "200 K": 0.183, "250 K": 0.185, "300 K": 0.186, "400 K": 0.187, "500 K": 0.188, "600 K": 0.188}}, "run_times": ["r²SCAN+rVV10 relaxation, perturbation theory and Allen–Feldman sums in our DFT code (100 atoms): 988 s on 16 vCPUs (AMD EPYC)."]}